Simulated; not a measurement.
{"formula": "Sc6C2SeS3", "space_group": "C2/m", "property": "band gap", "method": {"name": "HSE06, without phonons or spin–orbit coupling", "program": "dft", "known_error": "In our tests HSE06 closed several narrow gaps, of up to 0.3 eV, and an optical one of 0.75 eV. A zero can also be false where the real crystal has a lower symmetry."}, "notes": ["The calculation keeps the crystal's symmetry, so it could miss a gap that needs orbitals or charges to order, or atoms to pair."], "values": {"band_gap_eV": 0.0}, "structure": {"cell": {"a": 15.716, "b": 3.545, "c": 7.328, "beta": 103.39}, "sites": [["Sc", "4i", 0.1748, 0, 0.1305], ["Sc", "4i", 0.178, 0, 0.5637], ["Sc", "4i", 0.4781, 0, 0.7255], ["C", "4i", 0.3303, 0, 0.6615], ["Se", "2a", 0, 0, 0], ["S", "2c", 0, 0, 0.5], ["S", "4i", 0.3383, 0, 0.165]], "relaxed_in": "r²SCAN", "starting_structure": "a calculated one from the Alexandria database"}, "ground_state": {"method": "r²SCAN", "program": "dft", "energy_above_hull_meV_per_atom": 25, "band_gap_eV": 0.0, "magnetic_order": "none"}, "run_times": {"this_property": ["HSE06 single point with band energies (12 atoms, 96 k-points, bands at 8 k-points): 36 s on 16 vCPUs (AMD EPYC)."]}}